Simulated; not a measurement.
{"formula": "Pb2NbO2(SeO3)2Cl", "space_group": "P2_1", "property": "relaxed structure and ground state", "method": {"name": "LAK", "program": "VASP 6.6.1", "in_general": "The crystal is relaxed with density functional theory in VASP, a plane-wave PAW code, using LAK, a meta-GGA functional, with spin. DFT starts from a learned potential's guess (PET-MAD or PET-OMat) where that lies near the starting structure, and from the starting structure too where the guess goes far. A few collinear magnetic orders are tried wherever a moment survives, and the relaxation keeps the starting symmetry unless such an order lowers it. All this is at 0 K, for perfectly ordered crystals, without zero-point energy, spin–orbit coupling, a Hubbard U or long-range dispersion forces. VASP gives the energies, forces and stresses, and our own optimiser moves the atoms and the cell, with the stress corrected for the finite cutoff.", "caveats": ["Spin–orbit coupling, which is left out, may narrow this gap. In our tests on 186 insulators with lead, pooled over methods from PBE and r²SCAN to hybrids and G₀W₀, it took 0.3 eV off the gap in the median, and up to 1.4."]}, "values": {"volume_Å3_per_atom": 17.17, "density_g_per_cm3": 5.72, "formation_energy_eV_per_atom": -1.671, "band_gap_eV": 2.79, "least_direct_gap_eV": 2.85, "magnetic_order": "none"}, "structure": {"cell": {"a": 8.705, "b": 5.476, "c": 10.893, "beta": 112.2}, "sites": [["Pb", "2a", 0.1814, 0, 0.1956], ["Pb", "2a", 0.3063, 0.458, 0.5186], ["Nb", "2a", 0.3424, 0.4528, 0.931], ["Se", "2a", 0.1136, 0.9544, 0.7961], ["Se", "2a", 0.4826, 0.4502, 0.2727], ["Cl", "2a", 0.1319, 0.9354, 0.4488], ["O", "2a", 0.0915, 0.407, 0.2628], ["O", "2a", 0.1266, 0.2207, 0.8856], ["O", "2a", 0.1738, 0.7399, 0.9244], ["O", "2a", 0.3195, 0.3872, 0.1283], ["O", "2a", 0.325, 0.5065, 0.7663], ["O", "2a", 0.4198, 0.7013, 0.3339], ["O", "2a", 0.4401, 0.2265, 0.3678], ["O", "2a", 0.4717, 0.1509, 0.9659]], "relaxed_in": "LAK", "starting_structure": "a measured one from the Crystallography Open Database", "before_relaxation": {"space_group": "P2_1", "cell": {"a": 8.511, "b": 5.415, "c": 10.73, "beta": 111.75}, "sites": [["Pb", "2a", 0.1832, 0, 0.1984], ["Pb", "2a", 0.3039, 0.458, 0.5168], ["Nb", "2a", 0.341, 0.4547, 0.9334], ["Se", "2a", 0.1165, 0.9561, 0.7982], ["Se", "2a", 0.4852, 0.449, 0.2735], ["Cl", "2a", 0.1339, 0.9346, 0.4528], ["O", "2a", 0.0914, 0.4043, 0.267], ["O", "2a", 0.1236, 0.2253, 0.8846], ["O", "2a", 0.174, 0.7423, 0.9293], ["O", "2a", 0.3194, 0.3875, 0.1291], ["O", "2a", 0.3281, 0.5164, 0.7678], ["O", "2a", 0.4209, 0.701, 0.3358], ["O", "2a", 0.44, 0.2256, 0.3682], ["O", "2a", 0.4679, 0.1475, 0.9633]]}}, "measured": ["Measured at an unlisted temperature: a = 8.511 Å, b = 5.415 Å, c = 10.730 Å and β = 111.75° (Cao et al., Chemical Communications, 2013; COD 7109946). The relaxed volume is 4.7% larger. In the measured cell, the relaxed fractional coordinates put every atom within 0.06 Å of its measured place."], "notes_on_the_results": {"notes": ["Relaxed Pb₂NbO₂(SeO₃)₂Cl: space group P2_1, 28 atoms in the primitive cell, 17.17 Å³ per atom, 5.72 g/cm³", "Neighbours: Pb1 has 5 O at 2.56 to 2.92 Å and 1 Cl at 2.97 Å [1 more O at 3.15 Å]. Pb2 has 6 O at 2.55 to 2.88 Å and 2 Cl at 2.97 and 3.19 Å. Nb has 6 O at 1.77 to 2.26 Å [NbO₆ octahedron, uneven bonds, angles 75 to 103°]. Se1 and Se2 have 3 O at 1.67 to 1.75 Å [SeO₃ trigonal pyramid]. Cl has 3 Pb (2 at 2.97 and 1 at 3.19 Å). O1 has 1 Se at 1.67 Å and 2 Pb at 2.56 and 2.72 Å. O2 and O4 have 1 Se at 1.71 to 1.73 Å, 1 Nb at 2.16 to 2.26 Å (Se–O–Nb 119 to 120°) and 1 Pb at 2.67 to 2.92 Å. O3 has 1 Se at 1.75 Å and 1 Nb at 2.13 Å (Se–O–Nb 121°). O5 has 1 Nb at 1.77 Å and 1 Pb at 2.65 Å (Nb–O–Pb 165°). O6 and O7 have 1 Se at 1.71 to 1.73 Å and 3 Pb at 2.55 to 2.88 Å. O8 has 2 Nb at 1.92 and 1.96 Å (153° apart). The shortest Pb–Se distance is 3.46 Å and Nb–Nb 3.76 Å.", "Formation energy: −1.671 eV per atom, from fcc Pb (space group Fm-3m), bcc Nb (space group Im-3m), trigonal Se (space group P3_121), Cl₂ molecules and O₂ molecules.", "Magnetism: no moments survive from a start with parallel spins.", "Band gap (LAK): 2.79 eV, indirect, from a point near k = (0, 0.3, 0.5) to Γ. The least direct gap is 2.85 eV, at the zone-boundary point k = (0, 0, 0.5). Spin–orbit coupling, which is left out, may narrow this gap. In our tests on 186 insulators with lead, pooled over methods from PBE and r²SCAN to hybrids and G₀W₀, it took 0.3 eV off the gap in the median, and up to 1.4. Here k is in the reciprocal axes of the conventional cell."]}, "run_times": {"this_calculation": ["The learned potential PET-MAD, first guess at the structure, which DFT may not use (28 atoms): 14 s on 4 vCPUs (AMD EPYC).", "VASP, LAK single point (28 atoms, 12 k-points, spin-polarised, light settings): 13 min on 4 vCPUs (AMD EPYC).", "The learned potential PET-OMat, finite-difference Hessian to precondition DFT's relaxation, 3 runs (28 atoms): 13 to 18 s each on 4 vCPUs, summing to 44 s.", "VASP, LAK relaxation, 3 runs (28 atoms): from 17 min (12 k-points, 5 steps) to 22 min (12 k-points, 8 steps) on 16 vCPUs (AMD EPYC), summing to 57 min.", "VASP, LAK single point with band energies (28 atoms, 24 k-points, bands at 78 k-points): 29 min on 16 vCPUs (AMD EPYC).", "Together these used 24 vCPU-hours."]}}